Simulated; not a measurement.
{"formula": "Cr2SeS3", "space_group": "P3m1", "property": "surface energy and band edges", "of": {"face": "(0 0 0 1)", "terminations": ["S, with Cr at 1.44 Å, S at 2.88 Å and Se at 6.17 Å beneath it as cut", "S, with Cr at 1.41 Å and Se at 3.04 Å beneath it as cut"]}, "method": {"name": "r²SCAN+rVV10 on a slab, with HSE06 for the band edges that are marked so", "program": "dft", "known_error": "Magnets with a gap are untested, and on ten faces of other crystals ionisation energies were on average 0.8 eV too low in r²SCAN and 0.4 eV off in HSE06, and up to 1.7 and 1.1 too low."}, "notes": ["The slab was started in the crystal's magnetic order, and no other was tried at the face.", "Layers, chains or molecules can stay where they began, with forces under the limit, so the outer atoms' moves are unsure.", "The moments are sizes, for each element's outermost atoms, however deep those lie. Each is within a sphere whose radius is about 0.4 of its atom's shortest bond, so a change in that bond at the face changes the value by that alone.", "The cut breaks no bond between nearest neighbours.", "The slab's two sides differ, so its energy and stress are their means, and any pair of numbers is in the order of the terminations.", "The slab's atoms weren't shaken in DFT, so any distortion that orders the orbitals at the face may have been missed. In our tests with a U on six faces whose ions have a choice of orbitals, shaking lowered two surface energies, by 12 and 23%.", "The slab is bare and stoichiometric. A learned potential (PET-OMat) chose its cut, and r²SCAN+rVV10 relaxed it from the crystal's own positions, with its middle held. A reconstruction may have been missed.", "The remaining notes are on the crystal's structure and ground state.", "Without a U, the gap in r²SCAN+rVV10 of a compound with moments on an open d shell can be several times too narrow.", "r²SCAN+rVV10 can choose the wrong magnetic order, or give one to a crystal that really has none."], "caution": "Some of these results are doubtful; see the notes after them.", "structure": {"cell": {"a": 3.165, "c": 12.323}, "sites": [["Cr", "1a", 0, 0, 0], ["Cr", "1a", 0, 0, 0.4839], ["Se", "1b", "1/3", "2/3", 0.6163], ["S", "1b", "1/3", "2/3", 0.3693], ["S", "1c", "2/3", "1/3", 0.117], ["S", "1c", "2/3", "1/3", 0.883]], "relaxed_in": "r²SCAN+rVV10", "starting_structure": "a calculated one from the Open Quantum Materials Database", "slab": {"atoms": 48, "thickness_A": 24.6, "surface_cell": {"a": 5.45, "b": 6.36, "gamma": 90.0}}}, "values": {"mean_surface_energy_J_per_m2": 0.19, "cleavage_energy_meV_per_A2": 23.6, "ionisation_energy_eV": [6.09, 6.44], "electron_affinity_eV": [5.74, 6.09], "ionisation_energy_hse06_eV": [6.44, 7.04], "electron_affinity_hse06_eV": [5.76, 6.35], "mean_tensile_surface_stress_averaged_over_directions_N_per_m": 0.1, "outer_atoms_move_out_from_slab_middle_A": [{"S": 0.0}, {"S": 0.0}], "moment_within_spheres_of_topmost_atoms_μB": [{"Cr": 1.7}, {"Cr": 1.82}], "their_moment_within_spheres_in_the_crystal_μB": [{"Cr": 1.68}, {"Cr": 1.81}]}, "ground_state": {"method": "r²SCAN+rVV10", "program": "dft", "energy_above_hull_meV_per_atom": 227, "magnetic_order": "antiferromagnetic"}, "notes_on_the_results": {"notes": ["Those differ slightly, which adds to the error of any difference between the runs, and can by itself fail a check.", "Another cut of this face, which the learned potential puts about as low or lower, wasn't calculated to the end or failed a check.", "The remaining notes are on the crystal's structure and ground state.", "A non-collinear magnetic order, of which none was calculated, is likely to be lower.", "In its magnetic order, a distortion strains the crystal by up to 0.5%, which is averaged out in the structure that is given."]}, "run_times": {"this_property": ["The learned potential PET-OMat, first guess at the structure, which DFT may not use (24 atoms): 11 s on 4 vCPUs (AMD EPYC).", "The learned potential PET-OMat, screening and relaxations of candidate slabs, 2 runs: 4.0 min (at most 193 atoms, 6 faces) and 4.0 min (at most 96 atoms, 7 faces) on 16 vCPUs.", "r²SCAN+rVV10 single point, 8 runs (spin-polarised): from 12 s (24 atoms, 16 k-points, cell with vacuum) to 2.3 min (48 atoms, 90 k-points, cell with vacuum) on 16 vCPUs (AMD EPYC), summing to 8.6 min.", "r²SCAN+rVV10 relaxation in a fixed cell, 3 runs (spin-polarised, cell with vacuum): from 18 s (24 atoms, 20 k-points, 4 steps) to 72 s (48 atoms, 42 k-points, 2 steps) on 16 vCPUs (AMD EPYC), summing to 2.3 min.", "r²SCAN+rVV10 single point with band energies, 3 runs (spin-polarised): from 10 s (24 atoms, 18 k-points, bands at 1 k-point) to 2.8 min (48 atoms, 90 k-points, bands at 22 k-points, cell with vacuum) on 16 vCPUs (AMD EPYC), summing to 3.3 min.", "HSE06 single point with band energies (24 atoms, 18 k-points, bands at 4 k-points, spin-polarised): 2.1 min on 16 vCPUs (AMD EPYC).", "PBEsol+U single point, 6 runs (24 atoms, 8 k-points, spin-polarised): 15 to 28 s each on 4 vCPUs (AMD EPYC), summing to 2.2 min.", "PBEsol+U search for the lowest filling of the orbitals (24 atoms, 8 k-points, spin-polarised, light settings): 85 s on 4 vCPUs (AMD EPYC).", "HSE06 single point (24 atoms, 18 k-points, spin-polarised): 8.2 min on 16 vCPUs (AMD EPYC).", "HSE06 single point (24 atoms, 16 k-points, spin-polarised, cell with vacuum): 3.2 min on 16 vCPUs (AMD EPYC).", "Together these used 9.8 vCPU-hours.", "These runs were for 2 cuts of its faces together."]}}